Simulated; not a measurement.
{"formula": "BiMn2O5", "space_group": "Pbam", "property": "the electronic and static permittivities, Born charges and optical vibrations at Γ", "method": {"name": "the dielectric response, starting from the crystal as relaxed in HSEsol", "program": "our DFT code", "as_run": ["Our DFT code calculated the response to a field and the vibrations at Γ by perturbation theory in HSEsol, for the relaxed crystal, in its magnetic order and averaged over that order's domains. The force constants come from a coarser k-mesh than usual, on which soft polar vibrations come out too soft."], "in_general": "Perturbation theory gives the electronic permittivity and, except in most magnets, the Born charges. Where it can't take the ground state's functional, another stands in. Harmonic vibrations give the ions' part. Against measurements, r²SCAN's electronic permittivity was typically 5% off (HSE06's 2%), at worst 31% high or 66% low, and the top frequency 3%. Across 120 crystals, r²SCAN's static permittivity was typically 4% off below 20, and 21% above. Our DFT code gives the electrons' response and force constants. A repeat uses VASP. Our own scripts take slopes where runs give only forces or Berry phases, impose symmetry and sum rules, find the modes, and apply Gonze and Lee's formulas."}, "notes": ["Our DFT code calculated the response to a field and the vibrations at Γ by perturbation theory in HSEsol, for the relaxed crystal, in its magnetic order and averaged over that order's domains. The force constants come from a coarser k-mesh than usual, on which soft polar vibrations come out too soft."], "caution": "Some of these results are doubtful; see the notes after them.", "values": {"electronic_permittivity": null, "static_permittivity": null, "refractive_index": null, "birefringence": null, "lowest_optical_vibration_at_Γ_in_cm⁻¹": null, "highest_vibration_at_Γ_without_the_longitudinal_shift_in_cm⁻¹": null, "highest_vibration_at_Γ_with_the_longitudinal_shift_in_cm⁻¹": null}, "structure": {"cell": {"a": 7.486, "b": 8.465, "c": 5.68}, "sites": [["Bi", "4g", 0.1585, 0.3342, 0], ["Mn", "4e", 0, 0, 0.2597], ["Mn", "4h", 0.0925, 0.6494, 0.5], ["O", "4f", 0, 0.5, 0.2851], ["O", "4g", 0.1533, 0.0544, 0], ["O", "4h", 0.1435, 0.0723, 0.5], ["O", "8i", 0.1111, 0.8008, 0.254]], "relaxed_in": "HSEsol", "starting_structure": "a measured one from the Crystallography Open Database"}, "notes_on_the_results": {"notes": ["This tool's values are printed only as calculated, and are too unsure to count as results. The response to a field didn't converge with the k-points of our usual mesh, and a run on a finer one gave no result.", "Electronic permittivity ε∞, with the ions held: 5.49 along a, 6.56 along b and 6.73 along c, with a mean of 6.26. Well below the gap and above the vibrations, the mean gives a refractive index of 2.502, and the birefringence is 0.252.", "Born charges in e, as means over directions, with their range over an element's sites: Bi +5.07, Mn +3.55 to +4.34, O −2.75 to −2.30.", "Static permittivity, with the ions free and the cell held: 26.2 along a, 31.1 along b and 19.9 along c, with a mean of 25.7. Of the 19.5 that the ions add to the mean, 3.40 comes from the vibration at 99 cm⁻¹ (kinetic energy 51% Bi, 29% Mn and 20% O), 3.02 from that at 81 cm⁻¹ (74% Bi and 17% Mn) and 2.01 from that at 419 cm⁻¹ (71% O and 29% Mn). The lowest vibration that adds 0.1 or more is at 71 cm⁻¹ (63% Bi, 19% O and 18% Mn), and adds 1.78. The polar vibrations' mean frequency, weighted by what each adds and taken over inverse squares, is 119 cm⁻¹.", "Optical vibrations at Γ, without the longitudinal shift, run from 71 to 723 cm⁻¹, and number 93. The lowest one's kinetic energy is 63% Bi, 19% O and 18% Mn, and the highest one's 95% O. With the field that a long polar wave brings, the highest frequency in any direction is 738 cm⁻¹, and that vibration's kinetic energy is 75% O and 24% Mn."], "on_the_method": {"caveats": ["This tool's values are printed only as calculated, and are too unsure to count as results."]}}, "run_times": {"this_calculation": ["Our DFT code, HSEsol DFPT Γ-point phonons with their ground state (64 atoms, 8 k-points, spin-polarised): 17 h on 32 vCPUs (AMD EPYC).", "Our DFT code, HSEsol single point (64 atoms, 8 k-points, spin-polarised): 24 min on 16 vCPUs (AMD EPYC).", "Our DFT code, HSEsol DFPT permittivity and Born charges with their ground state (64 atoms, 8 k-points, spin-polarised): 2.2 h on 32 vCPUs (AMD EPYC).", "Our DFT code, HSEsol DFPT permittivity and Born charges with their ground state, out of memory (64 atoms, 36 k-points, spin-polarised): 2.5 h on 32 vCPUs (Intel Xeon).", "Together these used 706 vCPU-hours."]}}